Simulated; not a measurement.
{"formula": "SbI5Cl6", "space_group": "P-1", "property": "refractive index and optical absorption", "method": {"name": "r²SCAN+rVV10 by independent particles, moved to HSE06's gap, without excitons, local fields, phonons or spin–orbit coupling", "program": "dft", "known_error": "In our tests on three crystals of molecules or rare-gas atoms the refractive index was 6 to 9% too high, partly because their relaxed cells are denser than the measured ones."}, "notes": ["If p, d or f levels of Sb and I form a band edge, spin–orbit coupling mixes them, which can brighten a weak or forbidden transition, though not one that parity forbids, and can shrink the spread between polarisations.", "The onsets rest on HSE06's gap, which is too narrow in such crystals, and leave out excitons, which lower a real edge and so take back much of that error, or reverse it. In our two tests, that gap lay 0.3 and 0.4 eV above the measured edge of absorption.", "Coordinates of k are in the reciprocal axes of the conventional cell."], "caution": "Some of these results are doubtful; see the notes after them.", "structure": {"cell": {"a": 7.601, "b": 7.601, "c": 8.011, "alpha": 89.38, "beta": 112.21, "gamma": 95.99}, "sites": [["Sb", "1a", 0, 0, 0], ["I", "1g", 0, 0.5, 0.5], ["I", "2i", 0.3803, 0.6131, 0.7624], ["I", "2i", 0.4439, 0.6697, 0.281], ["Cl", "2i", 0.0773, 0.3086, 0.0474], ["Cl", "2i", 0.2367, 0.9945, 0.8721], ["Cl", "2i", 0.2389, 0.9627, 0.3041]], "relaxed_in": "r²SCAN+rVV10", "starting_structure": "a calculated one from the Open Quantum Materials Database"}, "values": {"refractive_index_at_long_wavelengths": 2.21, "electronic_permittivity": 4.89, "refractive_index_at_589_nm": 2.47, "refractive_index_at_589_nm_by_polarisation": {"at 27° from c": 1.92, "at 37° from b": 2.53, "at 30° from a": 2.86}, "birefringence_at_long_wavelengths": 0.688, "birefringence_at_589_nm": 0.934, "abbe_number": null, "onset_of_direct_absorption_at_1_per_μm_eV": 2.03, "onset_above_band_gap_eV": 0.15, "onset_of_direct_absorption_at_10_per_μm_eV": 3.09, "direct_absorption_at_589_nm_per_μm": 1.6, "efficiency_of_an_ideal_solar_cell_0.5_μm_thick_by_direct_absorption_percent": 18.8}, "ground_state": {"method": "r²SCAN+rVV10", "program": "dft", "energy_above_hull_meV_per_atom": 0, "magnetic_order": "none"}, "notes_on_the_results": {"notes": ["Every transition is moved up by 0.71 eV, which makes the least direct gap 1.96 eV, as in HSE06. The band gap in HSE06 is 1.88 eV, and without phonons nothing is absorbed between the two.", "The transition across r²SCAN+rVV10's least direct gap, at a point near k = (−0.19, 0.12, 0.05), is weak: its Kane energy 2|p|²/m is 0.02 eV, as a mean over polarisations. The first transition at that point whose mean Kane energy is 1 eV or more lies 1.27 eV higher.", "Some polarisation reaches 1 per μm at 1.99 eV, and at 2.46 eV all of them do, a spread of 0.47 eV. The first polarisation lies at 25° from b and the last at 55° from a, 79° apart. In between, the strongest absorption falls back to 1.9 per μm, at 2.19 eV.", "Up to 9 eV, the mean ε₂, smoothed by 0.1 eV, has peaks of 6.0 at 3.3 eV, 8.0 at 4.4 eV, 0.68 at 6.3 eV and 3.5 at 7.3 eV.", "Light of 589 nm lies above the direct gap, so the index there is the real part of a complex one, which we haven't tested and which can change fast with the wavelength. The mean index rises by 0.2309 from 656 to 486 nm, for an Abbe number of 6.3, which doesn't count, since the crystal absorbs at or near those wavelengths.", "Sunlight (AM1.5G) offers 17.5 mA/cm² above the band gap of 1.88 eV, of which a film 500 nm thick on a mirror, with no reflection at its front, absorbs 13.0 by direct transitions. With only the radiative loss of a perfect absorber with that gap, a film's efficiency would be 18.8%.", "Spin–orbit coupling, which is left out, narrows the least direct gap by 0.20 eV, and may move the onsets by as much. The absorption at 589 nm could then be much stronger.", "The remaining notes are on the crystal's structure and ground state.", "In our tests on crystals of molecules, so narrow a gap in r²SCAN+rVV10 was typically 25 to 40% narrower than HSE06's, which may itself be too narrow."]}, "run_times": {"this_property": ["HSE06 single point with band energies (12 atoms, 36 k-points, bands at 8 k-points): 34 s on 32 vCPUs (Intel Xeon).", "r²SCAN+rVV10 single point with independent-particle optics (12 atoms, 48 k-points, 144 bands, k·p interpolation between the k-points): 45 s on 16 vCPUs (Intel Xeon).", "r²SCAN+rVV10 single point with independent-particle optics (12 atoms, 48 k-points, 1 k-point for the optics, 21 empty bands): 22 s on 16 vCPUs (AMD EPYC).", "Together these used 36 vCPU-minutes."]}}